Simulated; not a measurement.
{"formula": "Tl4La3InS8", "space_group": "R-3m", "property": "electric field gradients and quadrupole couplings", "method": {"name": "r²SCAN+rVV10", "program": "dft", "known_error": "In our tests on 74 crystals, 83 quadrupole couplings of various elements lay typically 10% from the measured ones, and within 25% four times in five, though small ones can be far off."}, "notes": ["The gradients are for atoms at rest. Vzz is the tensor's principal value of largest size. A coupling is the size of eQVzz/h, for the isotope's tabulated quadrupole moment Q (Stone, IAEA, INDC(NDS)-0833, 2021). A site's number counts its element's sites in the structure's order.", "Spin–orbit coupling is left out, which can move the gradients at and beside Tl and In. In our tests it moved some heavy elements' by next to nothing, and Bi's in Bi₂Se₃ by over half.", "We haven't compared a gradient at Tl1 and Tl2 with measurement, so the known error doesn't cover it."], "caution": "The crystal's structure or ground state is in some doubt; see the notes after the results.", "structure": {"cell": {"a": 8.301, "c": 22.264}, "sites": [["Tl", "3a", 0, 0, 0], ["Tl", "9e", 0.5, 0, 0], ["La", "9d", 0.5, 0, 0.5], ["In", "3b", 0, 0, 0.5], ["S", "6c", 0, 0, 0.2368], ["S", "18h", 0.1575, 0.8425, 0.5681]], "relaxed_in": "r²SCAN+rVV10", "starting_structure": "a calculated one from the Alexandria database"}, "values": {"sites": {"Tl1": {"Vzz_1e21_V_per_m2": -5.7, "asymmetry": 0.0}, "Tl2": {"Vzz_1e21_V_per_m2": -7.34, "asymmetry": 0.0}, "La": {"Vzz_1e21_V_per_m2": 6.88, "asymmetry": 0.24, "isotope": "139La", "quadrupole_coupling_size_MHz": 34.3, "highest_NQR_line_MHz": 7.3}, "In": {"Vzz_1e21_V_per_m2": 0.24, "asymmetry": 0.0, "Vzz_axis": "along c", "isotope": "115In", "quadrupole_coupling_size_MHz": 4.48, "highest_NQR_line_MHz": 0.747}, "S1": {"Vzz_1e21_V_per_m2": 1.89, "asymmetry": 0.0, "isotope": "33S", "quadrupole_coupling_size_MHz": 3.17, "highest_NQR_line_MHz": 1.59}, "S2": {"Vzz_1e21_V_per_m2": 7.19, "asymmetry": 0.22, "isotope": "33S", "quadrupole_coupling_size_MHz": 12.1, "highest_NQR_line_MHz": 6.08}}}, "ground_state": {"method": "r²SCAN+rVV10", "program": "dft", "energy_above_hull_meV_per_atom": 56, "magnetic_order": "none"}, "notes_on_the_results": {"notes": ["By Löwdin's projections, In's p orbital along the axis of Vzz holds 0.50 electrons, and the two across it 0.51 each on average. These counts move charge from anions to cations, so they compare only between sites with like neighbours, and to about 0.03 electron. In our tests an imbalance of under 0.2 electron followed the gradient poorly.", "The remaining notes are on the crystal's structure and ground state.", "In r²SCAN+rVV10, a gap as narrow as this crystal's is often half the real one, or less."]}, "run_times": {"this_property": ["r²SCAN+rVV10 single point with electric field gradients (16 atoms, 108 k-points): 49 s on 4 vCPUs (Intel Xeon).", "r²SCAN+rVV10 single point (16 atoms, 108 k-points): 41 s on 4 vCPUs (Intel Xeon).", "Together these used 6.0 vCPU-minutes."]}}